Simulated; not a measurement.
{"step": "CHC* → CH* + C*", "face": "Rh(111)", "about": "Part of a network of reactions for the thermal atomic layer deposition of Rh on itself. The slab was cut from the crystal at rev-vdW-DF2's lattice (a = 3.811 Å), and is 6.6 Å thick, with its lowest 50% of atoms held. In rev-vdW-DF2's tests of this slab with Cl, CO and an adatom, a finer k-mesh than the energies' moved an energy of adsorption by up to 0.01 eV (0.6%), a wider cell (where the site was the same) by 0.04 eV (2.1%), and more held layers by 0.06 eV (3.0%), where the percentages are of those energies' mean size. The clean slab has no moment in rev-vdW-DF2, but r²SCAN+rVV10 has a magnetic state that is 3 meV an atom lower, which isn't used.", "method": "Plane-wave PAW DFT in our DFT code. rev-vdW-DF2 made the structures and vibrations, from starts that learned potentials proposed, and r²SCAN+rVV10, optB88-vdW and RPBE are single points on those structures. optB88-vdW is close kin to rev-vdW-DF2, so their agreement shows little, and RPBE has no dispersion, so it binds large fragments too weakly. A star marks what is adsorbed. Each fragment is alone in its cell on a clean face, where a film that grows is crowded and rough. Energies are electronic, with no zero-point energy unless they say so. The slab is Rh64, with its lowest 32 atoms held, in a cell of 1.01 nm² by 22.5 Å, with a dipole correction. Its k-mesh is 2×2 shifted for structures and 3×3 shifted for energies, which are extrapolated from a Gaussian smearing of 0.2 eV. Each energy had a search for lower electronic states. rev-vdW-DF2's also tested for a magnet, and the other methods have spin only where it found one. Wavenumbers are with the slab held still, so by the reduced mass the stretch of a bond to one of its atoms is too low, by up to about half where that atom is much the lighter. Reactants and products are each at their lowest found, and apart, from runs that aren't among those timed here. Atoms count as bonded within 1.22 times the sum of their covalent radii plus 0.1 Å, and hollows of different stacking aren't told apart.", "search": "The learned potential PET-MAD began 18 scans and 40 guesses with the bonds half made, and refined the lowest, which it also tried at 24 other places. Another learned potential climbed from 32 copies of the lowest tops. DFT tried 2 of the lowest paths, and a lower one may exist. Moves between sites and conformers are taken to be faster than the step. One calculator jumped between all these structures, which is the likely cause of any warning on its trajectory's energy.", "known_errors": ["Against 15 barriers of small molecules on Ru, Rh, Ir and NiAl, derived from measurements (three are those of functionals that match molecular beams, one of them RPBE), the mean absolute error was 0.41 eV (46% of the mean size) in rev-vdW-DF2, 0.50 (55%) in r²SCAN+rVV10, 0.35 (39%) in optB88-vdW and 0.16 (18%) in RPBE. On average rev-vdW-DF2 put the 7 from the gas 0.56 eV (77%) too low, the 5 splittings on the surface 0.29 eV (31%) too low and the 3 recombinations 0.28 eV (22%) too high. In rev-vdW-DF2, 29 differences between them of over 0.2 eV (0.87 on average) were 58% off, and 86% had the right sign. So rev-vdW-DF2 missed our pass mark (0.2 eV and 25%, with differences under 50% off and 85% right in sign). RPBE met it. Trends between faces are barely tested. No measured case had a halogen, a precursor or a large ligand, or was on Mo or a silicide.", "A random 162 steps were searched again on PET-MAD alone, about three times as hard and from another seed. In rev-vdW-DF2 its top was over 0.1 eV lower (about 14% of a typical barrier) in 24, and that much higher in 11. Only 10 of the lower ones were converged saddles that lead to the products, and those were at most 0.5 eV lower.", "As a test of the program alone, VASP made r²SCAN+rVV10 single points on the same structures for 1099 steps of smaller fragments without spin. Its barriers differed from our DFT code's by a mean 0.004 eV (0.6% of their mean size), and by at most 0.03."], "outcome": "The top is a saddle that was converged on DFT's forces, with a negative curvature along its mode. DFT relaxations from its two sides gave the structures before and after it. Those could stop at 0.05 eV/Å, so either may be a shelf and no true minimum.", "top_above_the_reactants_eV": {"rev-vdW-DF2": 0.87, "r²SCAN+rVV10": 0.85, "optB88-vdW": 0.86, "RPBE": 0.87, "range": "0.02 eV, 2% of their mean size (0.02 eV without RPBE)"}, "reaction_energy_eV": {"rev-vdW-DF2": -0.45, "r²SCAN+rVV10": -0.57, "optB88-vdW": -0.45, "RPBE": -0.42, "range": "0.15 eV, 32% of their mean size (0.12 eV without RPBE)", "signs": "agree"}, "rates": {"about": "By transition-state theory, at kT/h over the highest in free energy of the top and the two sides, with no tunnelling, diffusion or count of equivalent paths. Where two fragments meet, a constant is per site, and is to be multiplied by both coverages. The adsorbate's atoms vibrate harmonically on a rigid slab, with imaginary modes and those under 50 cm⁻¹ raised to that, which understates the entropy of what is loosely bound.", "°C": [200, 300, 400], "forward": {"rev-vdW-DF2_zero_point_change_to_the_top_eV": -0.03, "rev-vdW-DF2_prefactor_over_the_top_at_300_°C_per_s": "3.6e+12", "log10_rate_constant_per_s": {"rev-vdW-DF2": [3.6, 5.2, 6.3], "r²SCAN+rVV10": [3.9, 5.4, 6.5], "optB88-vdW": [3.7, 5.2, 6.3], "RPBE": [3.6, 5.1, 6.3], "range": [0.3, 0.3, 0.2], "range_without_RPBE": [0.3, 0.2, 0.2]}}, "backward": {"rev-vdW-DF2_zero_point_change_to_the_top_eV": -0.01, "rev-vdW-DF2_prefactor_over_the_top_at_300_°C_per_s": "7.6e+12", "log10_rate_constant_per_s": {"rev-vdW-DF2": [-1.1, 1.3, 3.1], "r²SCAN+rVV10": [-2.1, 0.5, 2.4], "optB88-vdW": [-1.0, 1.5, 3.2], "RPBE": [-0.8, 1.6, 3.3], "range": [1.3, 1.1, 0.9], "range_without_RPBE": [1.1, 1.0, 0.8]}}}, "in_rev-vdW-DF2": {"apart": {"CHC*": "C to 3 Rh (×2)", "CH*": "C to 3 Rh", "C*": "C to 3 Rh"}, "along_the_path": {"before": {"eV_against_the_top_on_the_structures_mesh": -0.88, "parting_C1–C2_Å": 1.4, "bonded": "C to 3 Rh (×2)"}, "top": {"eV_against_the_top_on_the_structures_mesh": 0.0, "parting_C1–C2_Å": 2.29, "bonded": "C to 3 Rh (×2)"}, "after": {"eV_against_the_top_on_the_structures_mesh": -1.14, "parting_C1–C2_Å": 2.98, "bonded": "C to 3 Rh (×2)"}}, "at_the_top": {"bonds_to_the_slab_Å": {"C1–Rh(s)": [1.83, 1.9, 1.99], "C2–Rh(s)": [1.86, 1.98, 2.46]}, "own_bonds_Å": {"C2–H3": 1.1}, "bader_charge_e": -0.54, "bader_charges_e": {"C1": -0.36, "C2": -0.3, "H3": 0.12}, "work_function_eV": {"clean": 5.43, "with_it": 5.28}, "d_band_centre_of_the_bonded_atoms_when_clean_eV": -1.77, "largest_move_of_a_slab_atom_Å": 0.21, "wavenumbers_cm-1": "211i 381 495 518 595 633 669 823 3029", "structure_Å": "C1 0.00 0.00 1.10; C2 0.47 -2.22 1.41; H3 0.37 -2.18 2.50; Rh(s) -1.31 -1.03 0.19; Rh(s) 0.08 1.49 0.04; Rh(s) 1.46 -1.00 0.20; Rh(s) 0.05 -3.43 0.06"}}, "run_times": ["a search for a fragment's poses with the learned potential PET-MAD (67 atoms): 129 s on 16 vCPUs (AMD EPYC).", "a search for a step's saddles with the learned potential PET-MAD, 2 runs (67 atoms): 246 to 722 s each on 16 vCPUs (AMD EPYC).", "rev-vdW-DF2 search for a saddle and its ends in our DFT code, with the learned potential PET-MAD choosing the steps (67 atoms): 387 s on 16 vCPUs (AMD EPYC).", "rev-vdW-DF2 relaxation of a slab in our DFT code (64 atoms): 27 s on 16 vCPUs (AMD EPYC).", "rev-vdW-DF2 single point on a slab in our DFT code, with a search for lower electronic states, 3 runs (64 to 67 atoms): 21 to 254 s each on 16 vCPUs (AMD EPYC).", "r²SCAN+rVV10 single point on a slab in our DFT code, with a search for lower electronic states, 2 runs (64 to 67 atoms): 103 to 105 s each on 16 vCPUs (AMD EPYC).", "optB88-vdW single point on a slab in our DFT code, with a search for lower electronic states, 2 runs (64 to 67 atoms): 41 to 43 s each on 16 vCPUs (AMD EPYC).", "RPBE single point on a slab in our DFT code, with a search for lower electronic states, 2 runs (64 to 67 atoms): 26 to 31 s each on 16 vCPUs (AMD EPYC).", "searches for saddles and their ends with a learned potential, and not DFT (67 atoms): 14 s on one shared H100.", "rev-vdW-DF2 force constants of an adsorbate by finite differences in our DFT code (67 atoms): 261 s on 16 vCPUs (AMD EPYC)."]}